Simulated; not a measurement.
{"formula": "Ru2TaIn", "space_group": "P4/mmm", "property": "relaxed structure and formation energy", "method": {"name": "r²SCAN", "program": "dft", "known_error": "On alloys and other crystals with few anions or none in our tests, it missed measured formation enthalpies by 0.05 eV per atom and volumes by 1.5% on average. Its competing phases and elements may have used any of our builds. Put on one zero, their energies agreed within 0.13 meV per atom in nine of ten, but about one magnetic run in fifty ended in another state."}, "notes": ["A learned potential took the relaxation's first steps, and DFT finished it. No distortion of lower symmetry was looked for, except any that an order of spins or orbitals brings, so the crystal may be unstable against one.", "The values with spin–orbit coupling rest on a further run, with no atom moved. All the others leave it out.", "The hull is built from a list of measured and predicted phases of these elements, in the same method. Most of those were relaxed by a learned potential and then loosely by DFT, which in a few left the potential's cell as it was.", "In our tests the cohesive energies of 22 transition metals missed by 0.4 eV per atom on average, and a compound carries its elements' errors in proportion.", "The states at the Fermi level are averaged over about 0.1 eV.", "The formation energy is relative to hcp Ru, bcc Ta and tetragonal In."], "structure": {"cell": {"a": 4.432, "c": 3.233}, "sites": [["Ru", "2e", 0, 0.5, 0.5], ["Ta", "1a", 0, 0, 0], ["In", "1c", 0.5, 0.5, 0]], "relaxed_in": "r²SCAN", "before_relaxation": {"source": "a calculated one from the Open Quantum Materials Database", "space_group": "P4/mmm", "cell": {"a": 4.462, "c": 3.259}, "sites": [["Ru", "2e", 0, 0.5, 0.5], ["Ta", "1a", 0, 0, 0], ["In", "1c", 0.5, 0.5, 0]]}}, "values": {"formation_energy_eV_per_atom": -0.339, "energy_above_hull_meV_per_atom": 93, "cohesive_energy_eV_per_atom": 6.08, "band_gap_eV": 0.0, "states_at_fermi_level_per_eV_per_atom": 0.09, "unenhanced_sommerfeld_coefficient_mJ_per_K2_per_mol_of_atoms": 0.21, "density_g_per_cm3": 13.02, "volume_Å3_per_atom": 15.88, "magnetic_order": "none", "formation_energy_with_spin_orbit_eV_per_atom": -0.344, "band_gap_with_spin_orbit_eV": 0.0, "states_at_fermi_level_with_spin_orbit_per_eV_per_atom": 0.09, "dimensions_of_bonding": 3, "is_polar": false, "nearest_neighbours_Å": {"Ru–In": 2.74, "Ru–Ta": 2.74}, "neighbours": {"Ru": "4 Ta at 2.74 Å, 4 In at 2.74 Å and 4 Ru at 3.13 Å", "Ta": "8 Ru at 2.74 Å, 4 In at 3.13 Å and 2 Ta at 3.23 Å", "In": "8 Ru at 2.74 Å and 4 Ta at 3.13 Å"}, "shortest_distances_of_other_pairs_Å": {"In–In": 3.23}, "lowest_mixture_of_other_formulas": [{"formula": "Ta3Ru5", "space_group": "Pbam", "share_of_atoms": 0.667, "formation_energy_eV_per_atom": -0.401, "structure_is_by_analogy": true}, {"formula": "RuIn3", "space_group": "P4_2/mnm", "share_of_atoms": 0.333, "formation_energy_eV_per_atom": -0.243, "structure_is_from": "the Materials Project"}], "energy_above_that_mixture_meV_per_atom": 10}, "notes_on_the_results": {"notes": ["The crystal lies 93 meV per atom above another structure of this formula, one from the Materials Project in space group Fm-3m. That structure has a formation energy of −0.432 eV per atom and 15.9 Å³ per atom, and is listed with 4 atoms in its primitive cell. On its own mesh of k-points, that structure's gap is zero in r²SCAN.", "No lower state came from starting with parallel spins.", "Its electrons could fill whole bands, but these overlap the next by at least 0.70 eV."]}, "run_times": {"relaxation_and_ground_state": ["The learned potential PET-MAD, first guess at the structure, which DFT may not use (4 atoms): 8 s on 4 vCPUs (AMD EPYC).", "r²SCAN single point, 4 runs (4 atoms): from 6 s (504 k-points, light settings) to 13 s (504 k-points, spin-polarised, light settings) on 4 vCPUs (Intel Xeon), summing to 40 s.", "r²SCAN relaxation (4 atoms, 588 k-points, 5 steps): 11 s on 4 vCPUs (Intel Xeon).", "r²SCAN relaxation (4 atoms, 3,328 k-points, 4 steps): 14 s on 16 vCPUs (Intel Xeon).", "r²SCAN single point with band energies (4 atoms, 686 k-points, bands at 312 k-points): 17 s on 4 vCPUs (Intel Xeon).", "r²SCAN single point with density of states (4 atoms, 2,662 k-points): 23 s on 4 vCPUs (Intel Xeon).", "r²SCAN+SOC single point with density of states (4 atoms, 2,662 k-points): 14 s on 16 vCPUs (Intel Xeon).", "Together these used 14 vCPU-minutes."]}}